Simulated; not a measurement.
{"formula": "Ni2Cu2Zn", "space_group": "C2/m", "property": "Bader charges", "method": {"name": "r²SCAN, with Bader's analysis of the density", "program": "our DFT code", "known_error": "In our tests on over 100 crystals, our DFT code's and VASP's mean charges of an element differed by 0.01 e in the median, and by about 0.3 e at most, in perchlorates, where our DFT code's match a calculation with all the electrons."}, "notes": ["A Bader charge is not an oxidation state: in a salt it's usually smaller, and in an alloy it also counts how the atoms share the space.", "Our own script averages the atoms' charges, and gives any maximum of the density on a bond between two like atoms of a non-metal or metalloid to those atoms.", "Electrons between the atoms, as in an electride, count as an atom's unless the density has a maximum there."], "structure": {"cell": {"a": 7.924, "b": 3.589, "c": 5.596, "beta": 134.96}, "sites": [["Ni", "4i", 0.4001, 0, 0.2015], ["Cu", "4i", 0.1975, 0, 0.6008], ["Zn", "2a", 0, 0, 0]], "relaxed_in": "r²SCAN", "starting_structure": "a calculated one from the Alexandria database"}, "values": {"mean_charges_e": {"Ni": -0.12, "Cu": -0.02, "Zn": 0.28}, "mean_basin_volumes_Å3": {"Ni": 11.5, "Cu": 11.2, "Zn": 10.9}}, "ground_state": {"method": "r²SCAN", "program": "our DFT code", "energy_above_hull_meV_per_atom": 44, "magnetic_order": "none"}, "run_times": {"this_property": ["Our DFT code, r²SCAN single point with Bader charges (5 atoms, 1,792 k-points): 48 s on 4 vCPUs (AMD EPYC)."]}}